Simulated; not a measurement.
{"formula": "HfAuZn11", "space_group": "C2/m", "property": "orbital make-up of the electronic states", "method": {"name": "r²SCAN, with Löwdin's projections of the states", "program": "our DFT code", "known_error": "In our tests on 61 crystals, our DFT code and VASP agreed within 0.05 eV on a centre and 1 point on a share nine times in ten, but another choice of orbitals often changes a share by 10 to 60% of itself, and typically moves a centre by 0.1 eV, or by 0.3 for an early metal's d and 0.7 for a metal's p."}, "notes": ["Our DFT code projects the states on free atoms' orbitals, made orthogonal by Löwdin's method, and our own script averages over energy, so counts and shares are approximate.", "A shell's centre is the mean energy of the middle 80% of its filled states, over all its element's atoms, and its marks are the means around their 10% and 90% points. Its count includes its share of the bonds, so a formally empty shell has one too.", "In our tests against measurement (in arXiv:1505.05245 and arXiv:2007.11150), r²SCAN put the d states of Zn and Cd 1.6 to 3.2 eV too high.", "Energies are from the Fermi level, and states are counted down to −12 eV, or −17 for Hf 5d and Zn 3d. A shell may have gaps between its marks, so its centre is a mean and needn't be a level. Weight in a distant band can pull a mark far out, and the centre too.", "Densities of states are of both spins, and are converged to about 5%, except beside narrow peaks and in dips. Those at the Fermi level are averaged over about 0.1 eV, so beside a steep edge they take in its tail.", "These states are calculated without spin–orbit coupling, which would split Au 5d and Hf 5d."], "caution": "Some of these results are doubtful; see the notes after them.", "values": {"filled_shells": {"Hf 5d": {"electrons_per_atom": 3.9, "centre_eV": -2.04, "lower_mark_eV": -6.6, "upper_mark_eV": -0.4}, "Au 5d": {"electrons_per_atom": 9.7, "centre_eV": -5.77, "lower_mark_eV": -8.1, "upper_mark_eV": -4.2}, "Zn 3d": {"electrons_per_atom": 10.0, "centre_eV": -7.9, "lower_mark_eV": -8.7, "upper_mark_eV": -7.2}}, "states_at_the_fermi_level_per_eV_per_atom": 0.21, "mean_states_per_eV_per_atom_in_ranges_from_the_fermi_level": {"−1.5 to 0 eV": 0.32, "−0.3 to 0 eV": 0.2, "0 to 0.3 eV": 0.23, "0 to 1.5 eV": 0.22}, "shares_at_the_fermi_level_percent": {"Hf 5d": 32, "Zn 3d": 2, "Au 5d": 2, "the rest": 64}, "states_at_the_fermi_level_per_eV_per_atom_of_its_element": {"Hf 5d": 0.89, "Au 5d": 0.044, "Zn 3d": 0.006}}, "structure": {"cell": {"a": 5.159, "b": 12.215, "c": 6.666, "beta": 112.82}, "sites": [["Hf", "2a", 0, 0, 0], ["Au", "2d", 0, 0.5, 0.5], ["Zn", "2c", 0, 0, 0.5], ["Zn", "4e", 0.25, 0.25, 0], ["Zn", "8j", 0.1143, 0.3936, 0.2072], ["Zn", "8j", 0.1684, 0.1776, 0.3484]], "relaxed_in": "r²SCAN", "starting_structure": "a calculated one from the Alexandria database"}, "ground_state": {"method": "r²SCAN", "program": "our DFT code", "energy_above_hull_meV_per_atom": 32, "magnetic_order": "none"}, "notes_on_the_results": {"notes": ["Within 1.5 eV of the Fermi level the density of states, per eV and atom and averaged over about 0.1 eV, is highest (0.39) at the upper end of that range. Within 1.5 eV of the Fermi level it is lowest (0.15) at +1.15 eV.", "The rest of the states lies in shells that aren't named, such as most elements' outer s, or in no orbital, as between the atoms. At the Fermi level it is so large that the named shells are a poor description. Most metals' empty p shells aren't projected on, so their neighbours' counts and shares take in part of that weight."]}, "run_times": {"this_property": ["Our DFT code, r²SCAN single point with density of states (13 atoms, 384 k-points, 2,475-point k-mesh for the density of states): 1.8 min on 16 vCPUs (Intel Xeon)."]}}